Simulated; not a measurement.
{"series": "A surface atom takes a neighbour's end group (the atom's end groups: F₃; the atom's bonds to the solid: 1; the earlier steps: 2 × F₂; the group that moves: F)", "what_changes": "the surface and its site", "about": "These values are gathered from the members' own records, and the series may have further members that aren't given here. A pair of members is compared in the methods that have both. The methods disagree on it if two put it in opposite orders, each by more than any stated margin, and it's otherwise too close to tell if one is within that margin. Signs are counted likewise. A percentage is null where the mean size is within the margin. Agreement between methods doesn't show that they're right.", "quantities": [{"quantity": "the barrier from the lowest earlier minimum on the surface to the saddle, in eV", "methods_and_checks": [{"for": ["Ge(100)-(2×1), with one F on each dimer atom; site 1; (*Ge)GeF₃", "Ge(111), with one F on each top Ge atom; site 1; (*Ge)GeF₃"], "about": "Plane-wave PAW DFT on slabs in VASP 6.6.1, with no zero-point terms. A learned potential proposed the structures, r²SCAN+rVV10 converged them, and any other method is a single point on those. Against seven measured activation energies of eliminations from silanes, halodisilanes and germanes in the gas, r²SCAN+rVV10 with zero-point terms was off by 0.18 eV on average (8%), and missed our mark on the changes between like reactions (0.28 eV off, or about 100% of their mean size). On those molecules ωB97M-V (7%) and CCSD(T) (5%) met our marks. Taking SiF₂, SiCl₂, GeCl₂ or GeBr₂ out of a whole dimer on a perfect (100) terrace needed about twice the energy that their measured desorption temperatures imply (2.1 eV or 93% more, for an assumed prefactor of 10¹⁴ per second), which missed our mark, so a real face probably loses them by another route. These checks, and any counts of repeated searches, are from calculations in our DFT code, another code. The quickest 26 of 28 steps that were searched afresh in both codes had the same sort of outcome, though in one a search found only a part of the path. Their r²SCAN+rVV10 barriers and other energies differed by a mean 0.018 eV (under 2%), and by at most 0.05 eV but for two reaction energies (0.13 and 0.28 eV), whose searches probably found different products. The other 2 weren't compared. RPBE has no dispersion term, so can put a state that dispersion binds, as it does a large adsorbed molecule, far too high. The methods' agreement is therefore also counted without it."}, {"for": ["Ge(110), with one F on each top Ge atom; site 1; (*Ge)GeF₃", "Si(110), with one F on each top Si atom; site 1; (*Si)SiF₃", "Si₀.₅Ge₀.₅(100)-(2×1), with one F on each dimer atom; site 5; (*Si)GeF₃", "Si₀.₅Ge₀.₅(100)-(2×1), with one F on each dimer atom; site 6; (*Si)SiF₃"], "about": "Plane-wave PAW DFT on slabs in VASP 6.6.1, with no zero-point terms. A learned potential proposed the structures, r²SCAN+rVV10 converged them, and any other method is a single point on those. Against seven measured activation energies of eliminations from silanes, halodisilanes and germanes in the gas, r²SCAN+rVV10 with zero-point terms was off by 0.18 eV on average (8%), and missed our mark on the changes between like reactions (0.28 eV off, or about 100% of their mean size). On those molecules ωB97M-V (7%) and CCSD(T) (5%) met our marks. Taking SiF₂, SiCl₂, GeCl₂ or GeBr₂ out of a whole dimer on a perfect (100) terrace needed about twice the energy that their measured desorption temperatures imply (2.1 eV or 93% more, for an assumed prefactor of 10¹⁴ per second), which missed our mark, so a real face probably loses them by another route. These checks, and any counts of repeated searches, are from calculations in our DFT code, another code. The quickest 26 of 28 steps that were searched afresh in both codes had the same sort of outcome, though in one a search found only a part of the path. Their r²SCAN+rVV10 barriers and other energies differed by a mean 0.018 eV (under 2%), and by at most 0.05 eV but for two reaction energies (0.13 and 0.28 eV), whose searches probably found different products. The other 2 weren't compared. RPBE has no dispersion term, so can put a state that dispersion binds, as it does a large adsorbed molecule, far too high. The methods' agreement is therefore also counted without it. A value “on a cluster” is a hybrid's on the slab, corrected to the named method on a cluster that is cut from it, and so isn't independent of that hybrid's."}], "members": [{"member": "Ge(100)-(2×1), with one F on each dimer atom; site 1; (*Ge)GeF₃", "note": "Only a later part of the step has a saddle. Earlier steps left its group in a pit, and the value includes the relief of any strain there."}, {"member": "Ge(110), with one F on each top Ge atom; site 1; (*Ge)GeF₃", "note": "Its own record lists a doubt. Earlier steps left its group in a pit, and the value includes the relief of any strain there. In its product one of the surface's halogens bridges two atoms.", "r²SCAN+rVV10": 1.1, "HSE06-D3(BJ)": 1.09, "rev-vdW-DF2": 0.78, "RPBE": 0.58, "ωB97M-V on a cluster": 1.11}, {"member": "Ge(111), with one F on each top Ge atom; site 1; (*Ge)GeF₃", "note": "Its own record lists a doubt. In the surface before the step F76 lies 2.4 Å under Ge46, where it may not get directly from the gas. Its path starts after some of the surface's atoms have changed their bonds, whose barrier wasn't calculated. Earlier steps left its group in a pit, and the value includes the relief of any strain there.", "r²SCAN+rVV10": 0.91, "HSE06-D3(BJ)": 0.91, "rev-vdW-DF2": 0.8, "RPBE": 0.63}, {"member": "Si(110), with one F on each top Si atom; site 1; (*Si)SiF₃", "note": "Its own record lists a doubt. Its path starts after some of the surface's atoms have changed their bonds, whose barrier wasn't calculated. Earlier steps left its group in a pit, and the value includes the relief of any strain there.", "r²SCAN+rVV10": 1.19, "HSE06-D3(BJ)": 1.12, "rev-vdW-DF2": 1.07, "RPBE": 0.83, "ωB97M-V on a cluster": 1.12}, {"member": "Si₀.₅Ge₀.₅(100)-(2×1), with one F on each dimer atom; site 5; (*Si)GeF₃", "note": "Only a later part of the step has a saddle. Earlier steps left its group in a pit, and the value includes the relief of any strain there."}, {"member": "Si₀.₅Ge₀.₅(100)-(2×1), with one F on each dimer atom; site 6; (*Si)SiF₃", "note": "Its own record lists a doubt. Earlier steps left its group in a pit, and the value includes the relief of any strain there.", "r²SCAN+rVV10": 0.98, "HSE06-D3(BJ)": 1.0, "rev-vdW-DF2": 0.88, "RPBE": 0.79, "ωB97M-V on a cluster": 0.92}], "agreement": {"margin": 0.03, "all methods but RPBE and ωB97M-V on a cluster": {"on_each_member's_sign": {"agree": 4, "disagree": 0}, "on_each_pair's_order": {"agree": 3, "disagree": 1, "too_close_to_tell": 2}}, "all methods": {"on_each_member's_sign": {"agree": 4, "disagree": 0}, "on_each_pair's_order": {"agree": 3, "disagree": 2, "too_close_to_tell": 1}}, "HSE06-D3(BJ) against r²SCAN+rVV10": {"on_each_member's_sign": {"agree": 4, "disagree": 0}, "on_each_pair's_order": {"agree": 5, "disagree": 0, "too_close_to_tell": 1}, "mean_difference": -0.015, "mean_absolute_difference_as_percent_of_the_mean_size": 2.4, "mean_absolute_difference_in_changes_between_members_as_percent_of_their_mean_size": 29.2}, "rev-vdW-DF2 against r²SCAN+rVV10": {"on_each_member's_sign": {"agree": 4, "disagree": 0}, "on_each_pair's_order": {"agree": 4, "disagree": 1, "too_close_to_tell": 1}, "mean_difference": -0.162, "mean_absolute_difference_as_percent_of_the_mean_size": 15.6, "mean_absolute_difference_in_changes_between_members_as_percent_of_their_mean_size": 69.8}, "RPBE against r²SCAN+rVV10": {"on_each_member's_sign": {"agree": 4, "disagree": 0}, "on_each_pair's_order": {"agree": 4, "disagree": 2}, "mean_difference": -0.338, "mean_absolute_difference_as_percent_of_the_mean_size": 32.3, "mean_absolute_difference_in_changes_between_members_as_percent_of_their_mean_size": 111.5}, "ωB97M-V on a cluster against r²SCAN+rVV10": {"on_each_member's_sign": {"agree": 3, "disagree": 0}, "on_each_pair's_order": {"agree": 2, "disagree": 0, "too_close_to_tell": 1}, "mean_difference": -0.04, "mean_absolute_difference_as_percent_of_the_mean_size": 4.3, "mean_absolute_difference_in_changes_between_members_as_percent_of_their_mean_size": 38.1}}}, {"quantity": "the largest rise on the whole way from the reactants to the products, any desorption included, in eV", "methods_and_checks": [{"for": ["Ge(100)-(2×1), with one F on each dimer atom; site 1; (*Ge)GeF₃", "Ge(111), with one F on each top Ge atom; site 1; (*Ge)GeF₃"], "about": "Plane-wave PAW DFT on slabs in VASP 6.6.1, with no zero-point terms. A learned potential proposed the structures, r²SCAN+rVV10 converged them, and any other method is a single point on those. Against seven measured activation energies of eliminations from silanes, halodisilanes and germanes in the gas, r²SCAN+rVV10 with zero-point terms was off by 0.18 eV on average (8%), and missed our mark on the changes between like reactions (0.28 eV off, or about 100% of their mean size). On those molecules ωB97M-V (7%) and CCSD(T) (5%) met our marks. Taking SiF₂, SiCl₂, GeCl₂ or GeBr₂ out of a whole dimer on a perfect (100) terrace needed about twice the energy that their measured desorption temperatures imply (2.1 eV or 93% more, for an assumed prefactor of 10¹⁴ per second), which missed our mark, so a real face probably loses them by another route. These checks, and any counts of repeated searches, are from calculations in our DFT code, another code. The quickest 26 of 28 steps that were searched afresh in both codes had the same sort of outcome, though in one a search found only a part of the path. Their r²SCAN+rVV10 barriers and other energies differed by a mean 0.018 eV (under 2%), and by at most 0.05 eV but for two reaction energies (0.13 and 0.28 eV), whose searches probably found different products. The other 2 weren't compared. RPBE has no dispersion term, so can put a state that dispersion binds, as it does a large adsorbed molecule, far too high. The methods' agreement is therefore also counted without it."}, {"for": ["Ge(110), with one F on each top Ge atom; site 1; (*Ge)GeF₃", "Si(110), with one F on each top Si atom; site 1; (*Si)SiF₃", "Si₀.₅Ge₀.₅(100)-(2×1), with one F on each dimer atom; site 5; (*Si)GeF₃", "Si₀.₅Ge₀.₅(100)-(2×1), with one F on each dimer atom; site 6; (*Si)SiF₃"], "about": "Plane-wave PAW DFT on slabs in VASP 6.6.1, with no zero-point terms. A learned potential proposed the structures, r²SCAN+rVV10 converged them, and any other method is a single point on those. Against seven measured activation energies of eliminations from silanes, halodisilanes and germanes in the gas, r²SCAN+rVV10 with zero-point terms was off by 0.18 eV on average (8%), and missed our mark on the changes between like reactions (0.28 eV off, or about 100% of their mean size). On those molecules ωB97M-V (7%) and CCSD(T) (5%) met our marks. Taking SiF₂, SiCl₂, GeCl₂ or GeBr₂ out of a whole dimer on a perfect (100) terrace needed about twice the energy that their measured desorption temperatures imply (2.1 eV or 93% more, for an assumed prefactor of 10¹⁴ per second), which missed our mark, so a real face probably loses them by another route. These checks, and any counts of repeated searches, are from calculations in our DFT code, another code. The quickest 26 of 28 steps that were searched afresh in both codes had the same sort of outcome, though in one a search found only a part of the path. Their r²SCAN+rVV10 barriers and other energies differed by a mean 0.018 eV (under 2%), and by at most 0.05 eV but for two reaction energies (0.13 and 0.28 eV), whose searches probably found different products. The other 2 weren't compared. RPBE has no dispersion term, so can put a state that dispersion binds, as it does a large adsorbed molecule, far too high. The methods' agreement is therefore also counted without it. A value “on a cluster” is a hybrid's on the slab, corrected to the named method on a cluster that is cut from it, and so isn't independent of that hybrid's."}], "members": [{"member": "Ge(100)-(2×1), with one F on each dimer atom; site 1; (*Ge)GeF₃", "note": "Only a later part of the step has a saddle. Earlier steps left its group in a pit, and the value includes the relief of any strain there."}, {"member": "Ge(110), with one F on each top Ge atom; site 1; (*Ge)GeF₃", "note": "Its own record lists a doubt. Earlier steps left its group in a pit, and the value includes the relief of any strain there. In its product one of the surface's halogens bridges two atoms.", "r²SCAN+rVV10": 1.1, "HSE06-D3(BJ)": 1.09, "rev-vdW-DF2": 0.78, "RPBE": 0.58, "ωB97M-V on a cluster": 1.11}, {"member": "Ge(111), with one F on each top Ge atom; site 1; (*Ge)GeF₃", "note": "Its own record lists a doubt. In the surface before the step F76 lies 2.4 Å under Ge46, where it may not get directly from the gas. Its path starts after some of the surface's atoms have changed their bonds, whose barrier wasn't calculated. Earlier steps left its group in a pit, and the value includes the relief of any strain there.", "r²SCAN+rVV10": 0.91, "HSE06-D3(BJ)": 0.91, "rev-vdW-DF2": 0.8, "RPBE": 0.63}, {"member": "Si(110), with one F on each top Si atom; site 1; (*Si)SiF₃", "note": "Its own record lists a doubt. Its path starts after some of the surface's atoms have changed their bonds, whose barrier wasn't calculated. Earlier steps left its group in a pit, and the value includes the relief of any strain there.", "r²SCAN+rVV10": 1.19, "HSE06-D3(BJ)": 1.12, "rev-vdW-DF2": 1.07, "RPBE": 0.83, "ωB97M-V on a cluster": 1.12}, {"member": "Si₀.₅Ge₀.₅(100)-(2×1), with one F on each dimer atom; site 5; (*Si)GeF₃", "note": "Only a later part of the step has a saddle. Earlier steps left its group in a pit, and the value includes the relief of any strain there."}, {"member": "Si₀.₅Ge₀.₅(100)-(2×1), with one F on each dimer atom; site 6; (*Si)SiF₃", "note": "Its own record lists a doubt. Earlier steps left its group in a pit, and the value includes the relief of any strain there.", "r²SCAN+rVV10": 0.98, "HSE06-D3(BJ)": 1.0, "rev-vdW-DF2": 0.88, "RPBE": 0.79, "ωB97M-V on a cluster": 0.92}], "agreement": {"margin": 0.03, "all methods but RPBE and ωB97M-V on a cluster": {"on_each_member's_sign": {"agree": 4, "disagree": 0}, "on_each_pair's_order": {"agree": 3, "disagree": 1, "too_close_to_tell": 2}}, "all methods": {"on_each_member's_sign": {"agree": 4, "disagree": 0}, "on_each_pair's_order": {"agree": 3, "disagree": 2, "too_close_to_tell": 1}}, "HSE06-D3(BJ) against r²SCAN+rVV10": {"on_each_member's_sign": {"agree": 4, "disagree": 0}, "on_each_pair's_order": {"agree": 5, "disagree": 0, "too_close_to_tell": 1}, "mean_difference": -0.015, "mean_absolute_difference_as_percent_of_the_mean_size": 2.4, "mean_absolute_difference_in_changes_between_members_as_percent_of_their_mean_size": 29.2}, "rev-vdW-DF2 against r²SCAN+rVV10": {"on_each_member's_sign": {"agree": 4, "disagree": 0}, "on_each_pair's_order": {"agree": 4, "disagree": 1, "too_close_to_tell": 1}, "mean_difference": -0.162, "mean_absolute_difference_as_percent_of_the_mean_size": 15.6, "mean_absolute_difference_in_changes_between_members_as_percent_of_their_mean_size": 69.8}, "RPBE against r²SCAN+rVV10": {"on_each_member's_sign": {"agree": 4, "disagree": 0}, "on_each_pair's_order": {"agree": 4, "disagree": 2}, "mean_difference": -0.338, "mean_absolute_difference_as_percent_of_the_mean_size": 32.3, "mean_absolute_difference_in_changes_between_members_as_percent_of_their_mean_size": 111.5}, "ωB97M-V on a cluster against r²SCAN+rVV10": {"on_each_member's_sign": {"agree": 3, "disagree": 0}, "on_each_pair's_order": {"agree": 2, "disagree": 0, "too_close_to_tell": 1}, "mean_difference": -0.04, "mean_absolute_difference_as_percent_of_the_mean_size": 4.3, "mean_absolute_difference_in_changes_between_members_as_percent_of_their_mean_size": 38.1}}}, {"quantity": "the reaction energy, in eV", "methods_and_checks": [{"for": ["Ge(100)-(2×1), with one F on each dimer atom; site 1; (*Ge)GeF₃", "Ge(111), with one F on each top Ge atom; site 1; (*Ge)GeF₃"], "about": "Plane-wave PAW DFT on slabs in VASP 6.6.1, with no zero-point terms. A learned potential proposed the structures, r²SCAN+rVV10 converged them, and any other method is a single point on those. Against seven measured activation energies of eliminations from silanes, halodisilanes and germanes in the gas, r²SCAN+rVV10 with zero-point terms was off by 0.18 eV on average (8%), and missed our mark on the changes between like reactions (0.28 eV off, or about 100% of their mean size). On those molecules ωB97M-V (7%) and CCSD(T) (5%) met our marks. Taking SiF₂, SiCl₂, GeCl₂ or GeBr₂ out of a whole dimer on a perfect (100) terrace needed about twice the energy that their measured desorption temperatures imply (2.1 eV or 93% more, for an assumed prefactor of 10¹⁴ per second), which missed our mark, so a real face probably loses them by another route. These checks, and any counts of repeated searches, are from calculations in our DFT code, another code. The quickest 26 of 28 steps that were searched afresh in both codes had the same sort of outcome, though in one a search found only a part of the path. Their r²SCAN+rVV10 barriers and other energies differed by a mean 0.018 eV (under 2%), and by at most 0.05 eV but for two reaction energies (0.13 and 0.28 eV), whose searches probably found different products. The other 2 weren't compared. RPBE has no dispersion term, so can put a state that dispersion binds, as it does a large adsorbed molecule, far too high. The methods' agreement is therefore also counted without it."}, {"for": ["Ge(110), with one F on each top Ge atom; site 1; (*Ge)GeF₃", "Si(110), with one F on each top Si atom; site 1; (*Si)SiF₃", "Si₀.₅Ge₀.₅(100)-(2×1), with one F on each dimer atom; site 5; (*Si)GeF₃", "Si₀.₅Ge₀.₅(100)-(2×1), with one F on each dimer atom; site 6; (*Si)SiF₃"], "about": "Plane-wave PAW DFT on slabs in VASP 6.6.1, with no zero-point terms. A learned potential proposed the structures, r²SCAN+rVV10 converged them, and any other method is a single point on those. Against seven measured activation energies of eliminations from silanes, halodisilanes and germanes in the gas, r²SCAN+rVV10 with zero-point terms was off by 0.18 eV on average (8%), and missed our mark on the changes between like reactions (0.28 eV off, or about 100% of their mean size). On those molecules ωB97M-V (7%) and CCSD(T) (5%) met our marks. Taking SiF₂, SiCl₂, GeCl₂ or GeBr₂ out of a whole dimer on a perfect (100) terrace needed about twice the energy that their measured desorption temperatures imply (2.1 eV or 93% more, for an assumed prefactor of 10¹⁴ per second), which missed our mark, so a real face probably loses them by another route. These checks, and any counts of repeated searches, are from calculations in our DFT code, another code. The quickest 26 of 28 steps that were searched afresh in both codes had the same sort of outcome, though in one a search found only a part of the path. Their r²SCAN+rVV10 barriers and other energies differed by a mean 0.018 eV (under 2%), and by at most 0.05 eV but for two reaction energies (0.13 and 0.28 eV), whose searches probably found different products. The other 2 weren't compared. RPBE has no dispersion term, so can put a state that dispersion binds, as it does a large adsorbed molecule, far too high. The methods' agreement is therefore also counted without it. A value “on a cluster” is a hybrid's on the slab, corrected to the named method on a cluster that is cut from it, and so isn't independent of that hybrid's."}], "members": [{"member": "Ge(100)-(2×1), with one F on each dimer atom; site 1; (*Ge)GeF₃", "note": "Its own record lists a doubt. Earlier steps left its group in a pit, and the value includes the relief of any strain there. It's to the lowest product found, which is at another bond or site than the path. The path's own is +1.54 eV in r²SCAN+rVV10.", "r²SCAN+rVV10": 1.37, "HSE06-D3(BJ)": 1.09, "rev-vdW-DF2": 0.84, "RPBE": -0.42}, {"member": "Ge(110), with one F on each top Ge atom; site 1; (*Ge)GeF₃", "note": "Its own record lists a doubt. Earlier steps left its group in a pit, and the value includes the relief of any strain there. It's to the lowest product found, which is at another bond or site than the path. The path's own is +0.99 eV in r²SCAN+rVV10.", "r²SCAN+rVV10": 0.48, "HSE06-D3(BJ)": 0.09, "rev-vdW-DF2": -0.1, "RPBE": -1.71}, {"member": "Ge(111), with one F on each top Ge atom; site 1; (*Ge)GeF₃", "note": "Its own record lists a doubt. In the surface before the step F76 lies 2.4 Å under Ge46, where it may not get directly from the gas. Its path starts after some of the surface's atoms have changed their bonds, whose barrier wasn't calculated. Earlier steps left its group in a pit, and the value includes the relief of any strain there.", "r²SCAN+rVV10": 0.87, "HSE06-D3(BJ)": 0.6, "rev-vdW-DF2": 0.37, "RPBE": -0.93}, {"member": "Si(110), with one F on each top Si atom; site 1; (*Si)SiF₃", "note": "Its own record lists a doubt. Its path starts after some of the surface's atoms have changed their bonds, whose barrier wasn't calculated. Earlier steps left its group in a pit, and the value includes the relief of any strain there.", "r²SCAN+rVV10": -0.67, "HSE06-D3(BJ)": -0.88, "rev-vdW-DF2": -1.02, "RPBE": -2.61, "ωB97M-V on a cluster": -0.75}, {"member": "Si₀.₅Ge₀.₅(100)-(2×1), with one F on each dimer atom; site 5; (*Si)GeF₃", "note": "Its own record lists a doubt. Earlier steps left its group in a pit, and the value includes the relief of any strain there.", "r²SCAN+rVV10": 1.77, "HSE06-D3(BJ)": 1.52, "rev-vdW-DF2": 1.29, "RPBE": 0.06, "ωB97M-V on a cluster": 1.85}, {"member": "Si₀.₅Ge₀.₅(100)-(2×1), with one F on each dimer atom; site 6; (*Si)SiF₃", "note": "Its own record lists a doubt. Earlier steps left its group in a pit, and the value includes the relief of any strain there.", "r²SCAN+rVV10": -0.02, "HSE06-D3(BJ)": -0.09, "rev-vdW-DF2": -0.32, "RPBE": -1.28, "ωB97M-V on a cluster": -0.14}], "agreement": {"margin": 0.03, "all methods but RPBE and ωB97M-V on a cluster": {"on_each_member's_sign": {"agree": 4, "disagree": 1, "too_close_to_tell": 1}, "on_each_pair's_order": {"agree": 15, "disagree": 0}}, "all methods": {"on_each_member's_sign": {"agree": 2, "disagree": 3, "too_close_to_tell": 1}, "on_each_pair's_order": {"agree": 14, "disagree": 1}}, "HSE06-D3(BJ) against r²SCAN+rVV10": {"on_each_member's_sign": {"agree": 5, "disagree": 0, "too_close_to_tell": 1}, "on_each_pair's_order": {"agree": 15, "disagree": 0}, "mean_difference": -0.245, "mean_absolute_difference_as_percent_of_the_mean_size": 28.4, "mean_absolute_difference_in_changes_between_members_as_percent_of_their_mean_size": 10.9}, "rev-vdW-DF2 against r²SCAN+rVV10": {"on_each_member's_sign": {"agree": 4, "disagree": 1, "too_close_to_tell": 1}, "on_each_pair's_order": {"agree": 15, "disagree": 0}, "mean_difference": -0.457, "mean_absolute_difference_as_percent_of_the_mean_size": 52.9, "mean_absolute_difference_in_changes_between_members_as_percent_of_their_mean_size": 11.7}, "RPBE against r²SCAN+rVV10": {"on_each_member's_sign": {"agree": 2, "disagree": 3, "too_close_to_tell": 1}, "on_each_pair's_order": {"agree": 14, "disagree": 1}, "mean_difference": -1.78, "mean_absolute_difference_as_percent_of_the_mean_size": 206.4, "mean_absolute_difference_in_changes_between_members_as_percent_of_their_mean_size": 31.9}, "ωB97M-V on a cluster against r²SCAN+rVV10": {"on_each_member's_sign": {"agree": 2, "disagree": 0, "too_close_to_tell": 1}, "on_each_pair's_order": {"agree": 3, "disagree": 0}, "mean_difference": -0.04, "mean_absolute_difference_as_percent_of_the_mean_size": 11.4, "mean_absolute_difference_in_changes_between_members_as_percent_of_their_mean_size": 8.2}}}]}